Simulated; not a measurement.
{"formula": "CdBeSe2", "space_group": "Pmc2_1", "property": "orbital make-up of the electronic states", "method": {"name": "r²SCAN, with Löwdin's projections of the states", "program": "our DFT code", "known_error": "In our tests on 61 crystals, our DFT code and VASP agreed within 0.05 eV on a centre and 1 point on a share nine times in ten, but another choice of orbitals often changes a share by 10 to 60% of itself, and typically moves a centre by 0.1 eV, or by 0.3 for an early metal's d and 0.7 for a metal's p."}, "notes": ["Our DFT code projects the states on free atoms' orbitals, made orthogonal by Löwdin's method, and our own script averages over energy, so counts and shares are approximate.", "A shell's centre is the mean energy of the middle 80% of its filled states, over all its element's atoms, and its marks are the means around their 10% and 90% points. Its count includes its share of the bonds, so a formally empty shell has one too.", "In our tests against measurement (in arXiv:1505.05245 and arXiv:2007.11150), r²SCAN put the d states of Zn and Cd 1.6 to 3.2 eV too high.", "Energies are from the valence-band top, and states are counted down to −17 eV. A shell may have gaps between its marks, so its centre is a mean and needn't be a level. Weight in a distant band can pull a mark far out, and the centre too.", "The shares of the highest filled and the lowest empty state are means over any states that are degenerate with them. Those within 0.3 eV can differ, since a flatter band nearby can outweigh that state.", "These states are calculated without spin–orbit coupling, which would split Se 4p.", "The remaining notes are on the crystal's structure and ground state.", "The gap in r²SCAN is typically 20 to 30% too narrow, by our tests."], "caution": "Some of these results are doubtful; see the notes after them.", "values": {"filled_shells": {"Cd 4d": {"electrons_per_atom": 10.0, "centre_eV": -8.18, "lower_mark_eV": -8.3, "upper_mark_eV": -8.0}, "Se 4p": {"electrons_per_atom": 4.8, "centre_eV": -2.58, "lower_mark_eV": -4.9, "upper_mark_eV": -0.9}}, "shares_within_0.3_eV_of_the_valence_band_top_percent": {"Se 4p": 94, "Cd 4d": 3, "the rest": 3}, "shares_within_0.3_eV_of_the_conduction_band_bottom_percent": {"Se 4p": 14, "the rest": 86}, "shares_of_the_highest_filled_state_percent": {"Se 4p": 96, "Cd 4d": 3, "the rest": 1}, "shares_of_the_lowest_empty_state_percent": {"Se 4p": 8, "the rest": 92}}, "structure": {"cell": {"a": 3.898, "b": 7.02, "c": 6.548}, "sites": [["Cd", "2a", 0, 0.1741, 0], ["Be", "2b", 0.5, 0.3448, 0.4937], ["Se", "2a", 0, 0.1921, 0.4025], ["Se", "2b", 0.5, 0.3738, 0.8363]], "relaxed_in": "r²SCAN", "starting_structure": "a calculated one from the Alexandria database"}, "ground_state": {"method": "r²SCAN", "program": "our DFT code", "energy_above_hull_meV_per_atom": 53, "magnetic_order": "none"}, "notes_on_the_results": {"notes": ["The rest of the states lies in shells that aren't named, such as most elements' outer s, or in no orbital, as between the atoms. At the conduction-band bottom it is so large that the named shells are a poor description. Most metals' empty p shells aren't projected on, so their neighbours' counts and shares take in part of that weight."]}, "run_times": {"this_property": ["Our DFT code, r²SCAN single point with density of states (8 atoms, 112 k-points, 1,008-point k-mesh for the density of states): 21 s on 16 vCPUs (AMD EPYC)."]}}